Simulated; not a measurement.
{"formula": "LaAu3Si", "space_group": "I4mm", "property": "relaxed structure and formation energy", "method": {"name": "r²SCAN", "program": "our DFT code", "known_error": "On alloys and other crystals with few anions or none in our tests, it missed measured formation enthalpies by 0.05 eV per atom and volumes by 1.5% on average. Its competing phases and elements may have used one too. Put on one zero, their energies agreed within 0.13 meV per atom in nine of ten, but about one magnetic run in fifty ended in another state."}, "notes": ["A learned potential took the relaxation's first steps, and DFT finished it. No distortion of lower symmetry was looked for, except any that an order of spins or orbitals brings, so the crystal may be unstable against one.", "The values with spin–orbit coupling rest on a further run, with no atom moved. All the others leave it out. In our tests on six compounds, our DFT code and VASP differed by 0.01 eV per atom on average in the coupling's effect on the formation energy.", "The hull is built from a list of measured and predicted phases of these elements, in the same method. Most of those were relaxed by a learned potential and then loosely by DFT, which in a few left the potential's cell as it was.", "In our tests the cohesive energies of 22 transition metals missed by 0.4 eV per atom on average, and a compound carries its elements' errors in proportion.", "The states at the Fermi level are averaged over about 0.1 eV.", "A label such as Au1 counts that element's sites, in the structure's order.", "The formation energy is relative to double hcp La, fcc Au and diamond Si.", "Our list of phases has no other structure of this formula, so none was compared."], "structure": {"cell": {"a": 4.522, "c": 10.258}, "sites": [["La", "2a", 0, 0, 0], ["Au", "2a", 0, 0, 0.4076], ["Au", "4b", 0, 0.5, 0.2385], ["Si", "2a", 0, 0, 0.6395]], "relaxed_in": "r²SCAN", "before_relaxation": {"source": "a calculated one from the Alexandria database", "space_group": "I4mm", "cell": {"a": 4.537, "c": 10.384}, "sites": [["La", "2a", 0, 0, 0], ["Au", "2a", 0, 0, 0.4076], ["Au", "4b", 0, 0.5, 0.2371], ["Si", "2a", 0, 0, 0.6375]]}}, "values": {"formation_energy_eV_per_atom": -0.681, "energy_above_hull_meV_per_atom": 2, "cohesive_energy_eV_per_atom": 4.45, "band_gap_eV": 0.0, "states_at_fermi_level_per_eV_per_atom": 0.49, "unenhanced_sommerfeld_coefficient_mJ_per_K2_per_mol_of_atoms": 1.16, "density_g_per_cm3": 12.0, "volume_Å3_per_atom": 20.98, "magnetic_order": "none", "formation_energy_with_spin_orbit_eV_per_atom": -0.704, "band_gap_with_spin_orbit_eV": 0.0, "states_at_fermi_level_with_spin_orbit_per_eV_per_atom": 0.49, "dimensions_of_bonding": 3, "is_polar": true, "nearest_neighbours_Å": {"Au–Si": 2.38, "La–Au": 3.33}, "neighbours": {"La": "12 Au (4 at 3.33, 4 at 3.34 and 4 at 3.51 Å) and 5 Si (4 at 3.50 and 1 at 3.70 Å)", "Au1": "1 Si at 2.38 Å, 4 Au at 2.85 Å and 4 La at 3.34 Å", "Au2": "2 Si at 2.48 Å (132° apart), 6 Au (2 at 2.85 and 4 at 3.20 Å) and 4 La (2 at 3.33 and 2 at 3.51 Å)", "Si": "5 Au (1 at 2.38 and 4 at 2.48 Å) and 5 La (4 at 3.50 and 1 at 3.70 Å)"}, "lowest_mixture_of_other_formulas": [{"formula": "La14Au51", "space_group": "P-6", "share_of_atoms": 0.394, "formation_energy_eV_per_atom": -0.712, "structure_is_from": "the Materials Project"}, {"formula": "La2Au6Si3", "space_group": "P-62m", "share_of_atoms": 0.333, "formation_energy_eV_per_atom": -0.641, "structure_is_from": "Alexandria"}, {"formula": "LaAu2Si2", "space_group": "I4/mmm", "share_of_atoms": 0.273, "formation_energy_eV_per_atom": -0.693, "structure_is_from": "the Materials Project"}], "energy_above_that_mixture_meV_per_atom": 2}, "notes_on_the_results": {"notes": ["The relaxed crystal is itself among the listed phases, one from Alexandria.", "No lower state came from starting with parallel or opposed spins."]}, "run_times": {"relaxation_and_ground_state": ["The learned potential PET-MAD, first guess at the structure, which DFT may not use (5 atoms): 13 s on 4 vCPUs (AMD EPYC).", "Our DFT code, r²SCAN single point, 9 runs: from 7 s (5 atoms, 288 k-points, spin-polarised, light settings) to 23 s (10 atoms, 144 k-points, spin-polarised, light settings) on 4 vCPUs, summing to 2.1 min.", "Our DFT code, r²SCAN relaxation, 2 runs (5 atoms): 28 s (864 k-points, 6 steps) and 40 s (400 k-points, 9 steps) on 4 vCPUs (Intel Xeon).", "Our DFT code, r²SCAN single point with band energies (5 atoms, 432 k-points, bands at 199 k-points): 14 s on 4 vCPUs (Intel Xeon 6975P-C).", "Our DFT code, r²SCAN single point with density of states (5 atoms, 243 k-points, 1,944-point k-mesh for the density of states): 30 s on 4 vCPUs (Intel Xeon).", "Our DFT code, r²SCAN+SOC single point with density of states (5 atoms, 243 k-points, 1,944-point k-mesh for the density of states): 29 s on 4 vCPUs (AMD EPYC 9R45).", "Together these used 19 vCPU-minutes."]}}